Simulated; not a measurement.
{"material": "amorphous HfSiO₄", "defect": "C in place of Si", "method": "These results are calculated by density functional theory, in the hybrid HSE06 unless a key names another functional. The film is modelled by 6 periodic cells, with no surface, which were chosen from 8 for a low energy, a wide gap and few dangling bonds. First the learned potential PET-MAD-S 1.6 quenched them from the melt at about 70 K/ps, with springs to keep hot anions from pairing. r²SCAN then aged each by keeping whichever of over 100 local disturbances lowered it, and r²SCAN+rVV10 relaxed it to zero stress. Plain r²SCAN then relaxed its atoms once more. Each site is a random Si atom of a cell. The film only relaxes about the defect, and isn't melted or annealed with it, so an impurity that was there during growth may be bonded otherwise. Our plane-wave PAW DFT code relaxed each charge at fixed volume and spin, first in r²SCAN (500 eV) from distorted starts and from the neighbouring charges' structures, and then in HSE06 (450 eV) from the best of those, at Γ. Spin–orbit coupling and zero-point motion are left out. Charged cells have Kumagai and Oba's correction, and vertical levels that of Gake et al., both in our own code, with the film's dielectric constants from perturbation theory in r²SCAN, at Γ in one to three of its cells.", "known_error": "In our tests, mostly on vacancies, H and main-group guests in oxides and nitrides, a site's thermodynamic level in HSE06 moved by 0.05 eV in VASP at the same structures (root mean square), by 0.2 in a cell four times as large, and by 0.2 with 60% more starts, which moved a mean of six sites by 0.1. Most hardly moved, and a few by 1 eV or more. Those starts moved HSE06's vertical levels by 0.4 eV, and formation energies in both HSE06 and r²SCAN by 0.2, apart from two sites in Si₃N₄. Where we compared them, HSE06's gaps of such cells lay from about 1.5 eV under measured ones (SiO₂ and AlN) to about 1 over (Nb₂O₅), so whether a level near an edge is in a real film's gap isn't settled.", "check_against_measurements": "In HSE06, eleven vertical levels in amorphous oxides were 0.9 eV from measured absorption, photoemission and detrapping energies (root mean square), which misses our bar of 0.6, though an absorption also has the attraction that these leave out. The error in a change was 1.2 eV, against 2.1 for predicting none. HSE06's thermodynamic levels in two silicate glasses failed against redox potentials in melts: under 80% of pairs were in order, and changes were worse than predicting none. A melt compensates each charge and these cells don't, and the errors follow the defect's charge, by about 1 eV for each unit.", "definitions": "A level is the Fermi level at which two relaxed charges are equal in energy, whatever barrier lies between them. A vertical level keeps the atoms of its first charge, and has no attraction between electron and hole. Each method's edges are its own highest filled and lowest empty levels of the same cell with nothing added. They can be tail states, and they and the film's own traps can lie on the miscoordinated atoms that a fast quench leaves. U is the level at which a charge gains an electron less that at which it loses one. It is given only at sites where every carrier is on or beside the defect, and the spin on the C changes in both steps with no bond between anions made or broken, so its mean needn't be the difference of the mean levels. A carrier counts as spread if under about half of it lies in a sphere of 15 atoms' volume. So small a cell can't hold a shallow, hydrogen-like state. A state with no unpaired electron is spin-restricted. Each method has its own state of each charge, which is the lowest that it found, except that one with a spread carrier has to be 0.7 eV lower to count, and one with a carrier trapped elsewhere 0.5 eV. Charges that weren't tried can be lower, as the film itself can trap further carriers. A bond is any contact within 0.45 Å of the covalent radii's sum that no third atom bridges at over 80°. Formation energies have the Fermi level at the method's own valence edge, and exchange atoms with graphite and Si. They leave out what the glass itself gained, where undoing the defect shows a gain. If the C held all the change, its formal valence would be the charge plus 4. An atom's spin or share is that in its Voronoi cell.", "charges_tried": ["+1", "0", "−1", "−2"], "site": "3 of 6", "place_angstrom": [10.4, 6.05, 4.17], "bonds_of_the_Si_that_was_there_in_r2scan": "O at 1.59, O at 1.63, O at 1.64, O at 1.64 Å", "the_host_cells_atoms_by_number_of_bonds_in_r2scan": {"Hf": {"5": 3, "6": 9, "7": 6}, "O": {"2": 35, "3": 35, "4": 2}, "Si": {"4": 18}}, "structure_before_relaxing_made_from_the_r2scan_host": {"lattice_angstrom": [[11.518, -0.113, 0.34], [-0.113, 11.461, 0.199], [0.34, 0.199, 11.289]], "positions_angstrom": {"Hf1": [7.66, 9.2, 2.18], "Hf2": [6.88, 6.23, 3.73], "Hf3": [9.66, 10.24, 7.6], "Hf4": [7.88, 3.55, 4.8], "Hf5": [10.28, 5.76, 9.98], "Hf6": [1.87, 8.16, 2.47], "Hf7": [10.61, 1.58, 5.61], "Hf8": [9.3, 8.92, 10.45], "Hf9": [7.27, 6.75, 11.38], "Hf10": [7.3, 0.22, 5.04], "Hf11": [2.53, 3.62, 5.85], "Hf12": [1.2, 1.51, 1.29], "Hf13": [2.42, 6.29, 8.42], "Hf14": [11.29, 7.45, 7.28], "Hf15": [5.84, 5.38, 6.86], "Hf16": [1.48, 0.86, 7.5], "Hf17": [9.59, 0.59, 2.69], "Hf18": [4.98, 1.98, 6.75], "O19": [6.54, 9.59, 6.0], "O20": [5.34, 0.03, 6.17], "O21": [5.98, 5.49, 8.83], "O22": [7.21, 1.67, 10.68], "O23": [5.86, 9.75, 2.57], "O24": [10.62, 7.07, 11.47], "O25": [10.53, 7.1, 2.91], "O26": [0.44, 6.56, 8.76], "O27": [6.72, 6.99, 5.91], "O28": [11.37, 9.42, 6.47], "O29": [9.76, 3.47, 5.84], "O30": [6.53, 2.09, 5.36], "O31": [7.47, 4.14, 2.76], "O32": [2.27, 10.68, 8.38], "O33": [4.5, 3.94, 6.6], "O34": [4.78, 9.69, 8.24], "O35": [9.92, 5.5, 7.9], "O36": [4.1, 11.14, 3.84], "O37": [10.92, 6.75, 5.5], "O38": [9.6, 9.0, 1.24], "O39": [0.94, 3.48, 1.36], "O40": [8.79, 10.44, 9.35], "O41": [4.07, 6.64, 6.83], "O42": [8.59, 7.06, 9.86], "O43": [3.47, 5.2, 9.66], "O44": [3.64, 10.18, 10.57], "O45": [4.86, 0.98, 9.79], "O46": [3.94, 9.11, 5.83], "O47": [4.98, 6.28, 3.23], "O48": [0.95, 9.36, 3.75], "O49": [2.9, 8.11, 9.14], "O50": [2.88, 7.24, 4.4], "O51": [5.47, 6.03, 11.29], "O52": [6.28, 4.71, 4.91], "O53": [9.72, 2.86, 8.24], "O54": [4.51, 0.02, 1.01], "O55": [0.67, 8.42, 0.95], "O56": [7.76, 8.18, 4.07], "O57": [0.88, 2.35, 5.79], "O58": [3.36, 9.27, 2.07], "O59": [7.47, 6.99, 1.95], "O60": [11.11, 0.34, 1.5], "O61": [1.78, 7.71, 6.72], "O62": [3.01, 4.6, 4.2], "O63": [3.63, 1.87, 4.95], "O64": [3.06, 2.02, 7.4], "O65": [8.87, 5.54, 4.36], "O66": [5.37, 3.51, 10.48], "O67": [1.83, 4.95, 7.04], "O68": [8.08, 4.77, 0.2], "O69": [8.18, 10.69, 3.71], "O70": [2.5, 6.3, 2.16], "O71": [0.56, 1.94, 8.87], "O72": [9.82, 1.42, 10.4], "O73": [8.67, 0.18, 6.36], "O74": [10.49, 8.63, 8.75], "O75": [10.81, 3.91, 10.33], "O76": [2.63, 1.03, 11.13], "O77": [8.84, 8.62, 6.59], "O78": [10.95, 2.26, 3.45], "O79": [10.83, 11.32, 4.65], "O80": [7.52, 8.84, 11.43], "O81": [8.19, 11.25, 1.25], "O82": [11.07, 0.33, 7.19], "O83": [8.67, 1.66, 4.22], "O84": [1.79, 11.28, 5.4], "O85": [9.98, 4.26, 1.9], "O86": [8.54, 2.22, 1.32], "O87": [6.26, 2.34, 8.23], "O88": [11.47, 4.84, 3.86], "O89": [7.74, 4.32, 6.9], "O90": [2.12, 1.01, 2.9], "Si91": [3.19, 7.68, 5.93], "Si92": [7.57, 8.34, 5.68], "Si93": [11.27, 3.71, 2.73], "Si94": [9.3, 4.13, 7.3], "Si95": [10.69, 7.78, 1.45], "Si96": [8.47, 3.89, 1.51], "Si97": [5.95, 2.17, 9.79], "Si98": [3.33, 9.64, 9.08], "Si99": [4.42, 10.41, 2.42], "Si100": [5.05, 9.92, 6.68], "Si101": [5.02, 5.05, 10.07], "Si102": [3.41, 5.94, 3.43], "Si103": [0.46, 10.37, 4.87], "Si104": [4.0, 0.22, 10.91], "Si105": [8.57, 1.3, 11.39], "Si106": [2.99, 0.63, 4.18], "Si107": [10.66, 2.5, 9.55], "C108": [10.4, 6.05, 4.17]}}, "gap_in_hse06_ev": 6.04, "gap_in_r2scan_ev": 4.88, "levels": [{"charges": "+1/0", "above_valence_edge_in_hse06_ev": 0.6, "below_conduction_edge_in_hse06_ev": 5.43, "above_valence_edge_in_r2scan_ev": 0.04, "notes_on_hse06": ["Here a carrier lies mainly on the film's atoms beyond the defect's first neighbours at charge +1, in a trap that the film has anyway or that the defect made."]}, {"charges": "0/−1", "above_valence_edge_in_hse06_ev": 4.97, "below_conduction_edge_in_hse06_ev": 1.06, "above_valence_edge_in_r2scan_ev": 4.15, "notes_on_hse06": ["Here a carrier lies mainly on the film's atoms beyond the defect's first neighbours at charge −1, in a trap that the film has anyway or that the defect made."]}, {"charges": "−1/−2", "above_valence_edge_in_hse06_ev": 3.98, "below_conduction_edge_in_hse06_ev": 2.06, "above_valence_edge_in_r2scan_ev": 2.99, "notes_on_hse06": ["Here a carrier lies mainly on the film's atoms beyond the defect's first neighbours at charge −1, in a trap that the film has anyway or that the defect made."]}, {"charges": "0/−2", "above_valence_edge_in_hse06_ev": 4.48, "below_conduction_edge_in_hse06_ev": 1.56, "above_valence_edge_in_r2scan_ev": 3.57}], "vertical_levels": [{"from_charge": "−2", "to_charge": "−1", "above_valence_edge_in_hse06_ev": 0.64, "below_conduction_edge_in_hse06_ev": 5.4}], "states_in_hse06": [{"charge": "+1", "unpaired_electrons": 1, "carriers": "some trapped elsewhere in the film", "lowest_of_the_charges_tried_at_fermi_levels": "below 0.60 eV", "formation_energy_in_r2scan_ev": 5.35, "correction_included_in_hse06_ev": 0.1, "bonds_of_the_added_C": "O at 1.25, O at 1.26, O at 1.32 Å", "atoms_with_most_spin": [{"atom": "O26", "spin": 0.8, "from_the_added_atom_angstrom": 4.9, "bonds": "Hf at 2.16, Hf at 2.17, Hf at 2.34 Å"}, {"atom": "O67", "spin": 0.1, "from_the_added_atom_angstrom": 4.4, "bonds": "Hf at 1.95, Hf at 2.00 Å"}], "other_minima": [{"uncorrected_energy_over_this_in_hse06_ev": 0.58, "unpaired_electrons": 1, "carriers": "on or beside the defect"}], "unpaired_electrons_tried_in_either_method": [1], "starts": {"HSE06": 4, "r²SCAN": 12}, "largest_force_ev_per_angstrom": 0.026, "relaxed_positions_of_atoms_that_moved_over_0.15_angstrom": {"Hf1": [7.85, 9.03, 2.27], "Hf2": [6.83, 6.04, 3.74], "Hf3": [9.54, 10.24, 7.15], "Hf4": [7.88, 3.1, 4.35], "Hf5": [10.09, 5.87, 9.93], "Hf6": [2.09, 8.25, 2.38], "Hf7": [10.58, 1.65, 5.84], "Hf8": [9.19, 9.1, 10.02], "Hf9": [7.23, 6.89, 11.32], "Hf10": [7.09, -0.03, 4.61], "Hf14": [11.19, 7.47, 7.03], "Hf15": [6.02, 5.18, 7.0], "O19": [6.57, 9.46, 6.13], "O21": [5.62, 5.6, 8.86], "O23": [6.17, 10.24, 3.03], "O24": [10.69, 7.21, 11.24], "O25": [9.75, 8.55, 2.04], "O27": [6.66, 6.82, 6.0], "O28": [11.3, 9.4, 6.12], "O29": [9.35, 3.43, 5.79], "O30": [6.58, 1.89, 5.29], "O31": [7.49, 4.22, 2.6], "O35": [10.13, 5.53, 7.67], "O37": [10.86, 6.71, 5.14], "O38": [10.4, 9.55, -0.25], "O39": [0.77, 3.45, 1.78], "O40": [8.5, 10.4, 8.77], "O42": [8.47, 7.13, 9.7], "O43": [3.31, 5.2, 9.93], "O47": [4.92, 5.95, 3.47], "O48": [1.14, 9.58, 3.55], "O52": [6.75, 4.51, 5.06], "O53": [10.05, 2.81, 7.93], "O54": [4.66, -0.07, 1.02], "O56": [7.47, 8.02, 4.09], "O58": [3.83, 9.11, 2.2], "O59": [7.26, 6.94, 1.95], "O60": [11.17, 0.59, 1.53], "O62": [2.73, 4.63, 4.32], "O65": [9.13, 5.65, 4.24], "O67": [1.77, 4.85, 7.28], "O68": [8.12, 4.99, 0.06], "O69": [8.56, 10.38, 3.75], "O72": [9.78, 1.44, 10.16], "O73": [8.75, 0.28, 5.84], "O74": [10.43, 8.63, 8.42], "O75": [10.66, 3.98, 10.13], "O76": [2.79, 1.05, 11.19], "O77": [8.89, 8.4, 6.37], "O78": [10.14, 2.5, 3.6], "O79": [10.97, 11.57, 4.63], "O80": [7.72, 8.92, 11.5], "O81": [8.36, 11.37, 1.2], "O83": [7.83, 1.33, 3.32], "O85": [9.96, 4.48, 1.79], "O86": [8.6, 2.46, 1.01], "O88": [11.22, 4.91, 4.0], "O89": [7.8, 4.49, 7.65], "Si92": [7.48, 8.16, 5.7], "Si93": [10.94, 3.76, 2.84], "Si95": [10.79, 8.37, 0.8], "Si96": [8.49, 4.03, 1.32], "Si99": [4.63, 10.46, 2.54], "Si101": [4.89, 5.05, 10.2], "Si102": [3.3, 5.88, 3.52], "Si103": [0.53, 10.48, 4.7], "C108": [10.35, 5.78, 4.46]}}, {"charge": "0", "unpaired_electrons": 0, "lowest_of_the_charges_tried_at_fermi_levels": "above 0.60 eV and below 4.48 eV", "formation_energy_in_r2scan_ev": 5.39, "bonds_of_the_added_C": "O at 1.25, O at 1.26, O at 1.33 Å", "unpaired_electrons_tried_in_either_method": [0], "starts": {"HSE06": 1, "r²SCAN": 10}, "largest_force_ev_per_angstrom": 0.029, "relaxed_positions_of_atoms_that_moved_over_0.15_angstrom": {"Hf1": [7.83, 9.04, 2.25], "Hf2": [6.83, 6.04, 3.72], "Hf3": [9.53, 10.2, 7.14], "Hf4": [7.86, 3.1, 4.38], "Hf6": [2.08, 8.24, 2.4], "Hf7": [10.56, 1.63, 5.85], "Hf8": [9.16, 9.11, 10.01], "Hf10": [7.08, -0.03, 4.62], "Hf14": [11.2, 7.39, 7.15], "Hf15": [5.94, 5.21, 6.98], "O19": [6.55, 9.46, 6.11], "O20": [5.31, -0.1, 6.08], "O21": [5.68, 5.61, 8.88], "O23": [6.14, 10.23, 3.02], "O25": [9.74, 8.63, 2.09], "O26": [0.38, 6.66, 8.67], "O27": [6.64, 6.82, 5.96], "O28": [11.31, 9.36, 6.15], "O29": [9.33, 3.41, 5.8], "O30": [6.57, 1.89, 5.32], "O31": [7.49, 4.21, 2.61], "O33": [4.58, 3.84, 6.51], "O35": [10.06, 5.51, 7.65], "O37": [10.88, 6.67, 5.22], "O38": [10.39, 9.48, -0.25], "O39": [0.76, 3.44, 1.82], "O40": [8.46, 10.4, 8.75], "O41": [3.96, 6.52, 6.87], "O42": [8.56, 7.12, 9.72], "O43": [3.31, 5.24, 9.89], "O47": [4.93, 5.95, 3.42], "O48": [1.15, 9.57, 3.57], "O52": [6.7, 4.51, 5.04], "O53": [10.0, 2.82, 7.95], "O56": [7.44, 8.03, 4.06], "O58": [3.83, 9.07, 2.18], "O59": [7.3, 6.92, 1.93], "O60": [11.15, 0.57, 1.55], "O62": [2.76, 4.6, 4.29], "O65": [9.13, 5.67, 4.27], "O67": [1.83, 4.79, 7.24], "O68": [8.1, 4.93, 0.07], "O69": [8.52, 10.38, 3.76], "O72": [9.76, 1.44, 10.17], "O73": [8.73, 0.28, 5.84], "O74": [10.39, 8.69, 8.41], "O75": [10.71, 3.96, 10.16], "O77": [8.86, 8.39, 6.35], "O78": [10.14, 2.47, 3.62], "O79": [10.95, 11.53, 4.64], "O80": [7.71, 8.9, 11.49], "O81": [8.34, 11.35, 1.2], "O83": [7.81, 1.33, 3.33], "O85": [9.96, 4.46, 1.83], "O86": [8.63, 2.43, 1.05], "O88": [11.21, 4.88, 4.05], "O89": [7.72, 4.44, 7.59], "Si92": [7.46, 8.16, 5.67], "Si93": [10.93, 3.74, 2.88], "Si95": [10.76, 8.34, 0.85], "Si96": [8.49, 4.01, 1.33], "Si99": [4.6, 10.42, 2.55], "Si101": [4.88, 5.08, 10.18], "Si103": [0.51, 10.45, 4.74], "C108": [10.35, 5.77, 4.52]}}, {"charge": "−1", "unpaired_electrons": 1, "carriers": "some trapped elsewhere in the film", "formation_energy_in_r2scan_ev": 9.54, "correction_included_in_hse06_ev": 0.22, "bonds_of_the_added_C": "O at 1.24, O at 1.26, O at 1.32 Å", "atoms_with_most_spin": [{"atom": "Hf7", "spin": 0.3, "from_the_added_atom_angstrom": 4.5, "bonds": "O at 2.03, O at 2.04, O at 2.15, O at 2.17, O at 2.32, O at 2.43, O at 2.73 Å"}, {"atom": "Hf4", "spin": 0.17, "from_the_added_atom_angstrom": 3.7, "bonds": "O at 1.98, O at 2.03, O at 2.05, O at 2.10, O at 2.15, O at 2.35 Å"}], "other_minima": [{"uncorrected_energy_over_this_in_hse06_ev": 0.71, "unpaired_electrons": 1, "carriers": "on or beside the defect"}], "unpaired_electrons_tried_in_either_method": [1], "starts": {"HSE06": 3, "r²SCAN": 18}, "largest_force_ev_per_angstrom": 0.029, "relaxed_positions_of_atoms_that_moved_over_0.15_angstrom": {"Hf1": [7.86, 9.07, 2.29], "Hf2": [6.91, 6.03, 3.74], "Hf3": [9.56, 10.17, 7.25], "Hf4": [8.0, 3.04, 4.33], "Hf5": [10.22, 5.93, 9.9], "Hf6": [2.1, 8.21, 2.44], "Hf7": [10.46, 1.59, 5.89], "Hf8": [9.26, 9.09, 10.11], "Hf9": [7.27, 6.89, 11.32], "Hf10": [7.15, 0.0, 4.65], "Hf14": [11.23, 7.39, 7.16], "Hf15": [6.0, 5.16, 6.94], "Hf18": [5.05, 1.88, 6.63], "O19": [6.56, 9.43, 6.14], "O20": [5.32, -0.1, 5.99], "O21": [5.67, 5.56, 8.83], "O23": [6.13, 10.19, 3.06], "O24": [10.57, 7.29, 11.33], "O25": [9.77, 8.61, 2.14], "O27": [6.67, 6.8, 5.96], "O28": [11.31, 9.37, 6.16], "O29": [9.46, 3.52, 5.76], "O30": [6.7, 1.89, 5.39], "O31": [7.58, 4.25, 2.6], "O33": [4.6, 3.84, 6.41], "O35": [10.07, 5.55, 7.68], "O36": [3.91, 11.11, 3.8], "O37": [10.97, 6.65, 5.23], "O38": [10.47, 9.59, -0.16], "O39": [0.79, 3.53, 1.64], "O40": [8.53, 10.38, 8.88], "O42": [8.51, 7.15, 9.71], "O43": [3.31, 5.24, 9.89], "O47": [4.98, 5.92, 3.48], "O48": [1.13, 9.56, 3.57], "O52": [6.85, 4.49, 5.04], "O53": [10.0, 2.82, 7.93], "O54": [4.66, -0.12, 1.03], "O55": [0.8, 8.33, 1.0], "O56": [7.52, 8.04, 4.1], "O58": [3.83, 9.05, 2.16], "O59": [7.28, 6.96, 1.95], "O60": [11.14, 0.62, 1.56], "O62": [2.77, 4.57, 4.26], "O65": [9.21, 5.77, 4.19], "O67": [1.87, 4.79, 7.21], "O68": [8.06, 4.97, 0.01], "O69": [8.55, 10.45, 3.76], "O72": [9.77, 1.45, 10.16], "O73": [8.67, 0.12, 6.0], "O74": [10.45, 8.64, 8.48], "O75": [10.67, 4.0, 10.11], "O76": [2.76, 1.0, 11.25], "O77": [8.89, 8.36, 6.43], "O78": [10.13, 2.66, 3.4], "O79": [10.94, 11.55, 4.66], "O80": [7.75, 8.94, 11.54], "O81": [8.35, 11.4, 1.21], "O82": [11.04, 0.21, 7.28], "O83": [7.68, 1.35, 3.22], "O85": [10.0, 4.61, 1.62], "O86": [8.64, 2.49, 0.99], "O88": [11.29, 5.04, 3.84], "O89": [7.76, 4.43, 7.6], "O90": [2.02, 1.17, 2.96], "Si92": [7.5, 8.15, 5.71], "Si93": [10.97, 3.89, 2.68], "Si95": [10.79, 8.39, 0.89], "Si96": [8.51, 4.07, 1.27], "Si99": [4.61, 10.4, 2.54], "Si101": [4.89, 5.09, 10.16], "Si103": [0.49, 10.46, 4.73], "Si105": [8.64, 1.4, 11.31], "C108": [10.43, 5.84, 4.43]}}, {"charge": "−2", "unpaired_electrons": 0, "carriers": "on or beside the defect", "lowest_of_the_charges_tried_at_fermi_levels": "above 4.48 eV", "formation_energy_in_r2scan_ev": 12.53, "correction_included_in_hse06_ev": 0.57, "bonds_of_the_added_C": "O at 1.27, O at 1.28, Si at 2.06 Å", "other_minima": [{"uncorrected_energy_over_this_in_hse06_ev": 0.25, "unpaired_electrons": 0}], "unpaired_electrons_tried_in_either_method": [0, 2], "starts": {"HSE06": 2, "r²SCAN": 27}, "largest_force_ev_per_angstrom": 0.016, "relaxed_positions_of_atoms_that_moved_over_0.15_angstrom": {"Hf1": [7.9, 8.97, 2.3], "Hf2": [6.98, 5.98, 3.79], "Hf3": [9.59, 10.23, 7.15], "Hf4": [7.85, 2.98, 4.41], "Hf5": [10.26, 5.92, 9.87], "Hf6": [2.05, 8.25, 2.32], "Hf7": [10.86, 1.78, 5.77], "Hf8": [9.21, 9.05, 10.01], "Hf10": [7.06, -0.09, 4.64], "Hf11": [2.35, 3.6, 5.62], "Hf12": [1.28, 1.73, 1.32], "Hf14": [11.17, 7.33, 7.04], "Hf15": [5.88, 5.04, 6.94], "Hf16": [1.45, 0.73, 7.81], "Hf18": [4.91, 1.81, 6.72], "O19": [6.54, 9.31, 6.23], "O20": [5.33, -0.17, 6.06], "O21": [5.53, 5.52, 8.79], "O22": [7.24, 1.95, 10.66], "O23": [6.17, 10.1, 2.99], "O24": [10.63, 7.29, 11.26], "O25": [9.83, 8.61, 2.07], "O26": [0.42, 6.59, 8.57], "O27": [6.71, 6.68, 6.0], "O28": [11.28, 9.31, 6.08], "O29": [9.28, 3.31, 5.88], "O30": [6.59, 1.79, 5.4], "O32": [2.03, 10.39, 8.52], "O33": [4.4, 3.76, 6.46], "O35": [10.0, 5.54, 7.65], "O37": [11.11, 6.22, 5.16], "O38": [10.38, 9.6, -0.26], "O39": [0.75, 3.49, 2.01], "O40": [8.5, 10.35, 8.78], "O41": [3.96, 6.5, 6.76], "O42": [8.49, 7.06, 9.71], "O43": [3.23, 5.23, 9.91], "O45": [5.04, 0.9, 9.9], "O47": [5.07, 6.08, 3.37], "O48": [1.0, 9.49, 3.47], "O49": [2.95, 7.98, 9.18], "O52": [6.64, 4.4, 5.03], "O53": [10.17, 2.93, 7.99], "O54": [4.68, -0.11, 1.03], "O55": [0.83, 8.44, 0.82], "O56": [7.52, 8.01, 4.14], "O57": [1.13, 2.06, 6.28], "O58": [3.76, 9.14, 2.2], "O60": [11.18, 0.65, 1.59], "O61": [1.69, 7.61, 6.58], "O62": [2.96, 4.6, 4.03], "O64": [3.29, 1.37, 7.7], "O65": [9.13, 5.66, 4.39], "O66": [5.18, 3.53, 10.51], "O67": [1.86, 4.77, 7.06], "O68": [8.29, 4.96, 0.19], "O69": [8.57, 10.41, 3.65], "O70": [2.68, 6.38, 2.04], "O71": [0.67, 1.98, 9.14], "O72": [9.72, 1.55, 10.12], "O73": [8.64, 0.07, 5.83], "O74": [10.42, 8.57, 8.41], "O75": [10.78, 4.04, 10.22], "O76": [2.82, 1.12, 11.26], "O77": [8.93, 8.3, 6.39], "O78": [9.95, 2.44, 3.69], "O79": [11.01, 11.58, 4.68], "O80": [7.78, 8.84, 11.54], "O81": [8.31, 11.45, 1.12], "O83": [7.66, 1.28, 3.29], "O84": [1.86, 11.11, 5.31], "O85": [10.11, 4.46, 2.09], "O86": [8.76, 2.45, 1.11], "O87": [6.06, 2.46, 8.23], "O88": [11.92, 3.32, 4.83], "O89": [7.71, 4.41, 7.63], "Si92": [7.5, 8.06, 5.77], "Si93": [11.06, 3.82, 3.39], "Si95": [10.79, 8.43, 0.78], "Si96": [8.71, 4.05, 1.48], "Si98": [3.24, 9.54, 9.16], "Si99": [4.65, 10.42, 2.53], "Si100": [5.02, 9.78, 6.75], "Si101": [4.81, 5.09, 10.17], "Si103": [0.5, 10.41, 4.67], "Si105": [8.64, 1.51, 11.3], "Si107": [10.77, 2.6, 9.5], "C108": [10.39, 5.47, 4.43]}}]}